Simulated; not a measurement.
{"formula": "Ba2FeAs2", "space_group": "Ibam", "property": "band gap", "method": {"name": "HSE06, without phonons or spin–orbit coupling", "program": "dft", "known_error": "In our tests on 44 magnetic insulators of 3d metals, HSE06 missed the measured gap, mostly an edge of absorption, by 0.7 eV on average, and was usually too wide."}, "notes": ["Whether the gap is direct is judged in the zone of the magnetic cell, which is twice as large as the crystal's primitive cell and folds its bands.", "HSE06 can open a false gap in a magnetic chalcogenide, pnictide or intermetallic compound of V, Cr, Fe, Co or Ni that is really a metal, or make a real gap far too wide: in one of our tests three times the measured one.", "The remaining notes are on the crystal's structure and ground state.", "r²SCAN puts the magnetic metals Cr, Fe and Co too low in energy beside many of their compounds, so one that has been made can seem unstable, most of all where that element is among its competing phases.", "r²SCAN+rVV10 can give a metal moments that are too large, or that the real one lacks, and can choose the wrong order."], "caution": "The crystal's structure or ground state is in some doubt; see the notes after the results.", "structure": {"cell": {"a": 6.939, "b": 13.45, "c": 6.353}, "sites": [["Ba", "8j", 0.1885, 0.3583, 0], ["Fe", "4a", 0, 0, 0.25], ["As", "8j", 0.1972, 0.1047, 0]], "relaxed_in": "r²SCAN+rVV10", "starting_structure": "a calculated one from the Open Quantum Materials Database"}, "values": {"band_gap_eV": 0.42, "gap_type": "indirect", "least_direct_gap_eV": 0.46}, "ground_state": {"method": "r²SCAN+rVV10", "program": "dft", "energy_above_hull_meV_per_atom": 61, "band_gap_eV": 0.0, "magnetic_order": "antiferromagnetic", "kind_of_order_is_decided_in_this_method": false}, "notes_on_the_results": {"notes": ["The remaining notes are on the crystal's structure and ground state.", "The magnetic order is undecided, since the lowest states are too close to rank with confidence.", "The ground state's bands, in r²SCAN+rVV10, touch or overlap only slightly, and that functional can close a real gap."]}, "run_times": {"this_property": ["HSE06 single point with band energies, 2 runs (20 atoms, 24 k-points, spin-polarised): 40 s (bands at 4 k-points) and 66 s (bands at 8 k-points) on 32 vCPUs (AMD EPYC).", "HSE06 single point (20 atoms, 24 k-points, spin-polarised): 24 s on 32 vCPUs (AMD EPYC).", "Together these used 69 vCPU-minutes."]}}